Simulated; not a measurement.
{"formula": "RaBiO(BO3)", "space_group": "Pnma", "property": "electric field gradients and quadrupole couplings", "method": {"name": "r²SCAN", "program": "dft", "known_error": "In our tests on 74 crystals, 83 quadrupole couplings of various elements lay typically 10% from the measured ones, and within 25% four times in five, though small ones can be far off."}, "notes": ["The gradients are for atoms at rest. Vzz is the tensor's principal value of largest size. A coupling is the size of eQVzz/h, for the isotope's tabulated quadrupole moment Q (Stone, IAEA, INDC(NDS)-0833, 2021, and for Bi arXiv:2503.19488). A site's number counts its element's sites in the structure's order. The gradients are calculated with harder PAW data than usual, which can change the gradients at elements other than Bi by about a tenth.", "Spin–orbit coupling is left out, which can move the gradients at and beside Bi. In our tests it moved some heavy elements' by next to nothing, and Bi's in Bi₂Se₃ by over half.", "The remaining notes are on the crystal's structure and ground state.", "Nearly all the compounds of Ra from which the hull is built are copies of like elements' compounds, so a missing competing phase is likelier than usual.", "With spin–orbit coupling a gap in r²SCAN is usually too narrow, so it needn't be nearer the real one than the gap without."], "structure": {"cell": {"a": 8.878, "b": 5.174, "c": 10.032}, "sites": [["Ra", "4c", 0.0075, 0.25, 0.185], ["Bi", "4c", 0.192, 0.25, 0.557], ["B", "4c", 0.2999, 0.25, 0.9453], ["O", "4c", 0.3118, 0.25, 0.083], ["O", "4c", 0.416, 0.25, 0.582], ["O", "8d", 0.2057, 0.5155, 0.3809]], "relaxed_in": "r²SCAN", "starting_structure": "a guess, made by putting other elements into another crystal's structure, with its cell estimated from like compounds, by learned potentials and a fit to DFT's volumes"}, "values": {"sites": {"Ra": {"Vzz_1e21_V_per_m2": -10.6, "asymmetry": 0.3}, "Bi": {"Vzz_1e21_V_per_m2": -94.7, "asymmetry": 0.33, "Vzz_axis": "at 20° to its shortest bond (to O)", "isotope": "209Bi", "quadrupole_coupling_size_MHz": 967, "highest_NQR_line_MHz": 160}, "B": {"Vzz_1e21_V_per_m2": 3.07, "asymmetry": 0.09, "isotope": "11B", "quadrupole_coupling_size_MHz": 3.01, "highest_NQR_line_MHz": 1.51}, "O1": {"Vzz_1e21_V_per_m2": 3.14, "asymmetry": 0.22, "isotope": "17O", "quadrupole_coupling_size_MHz": 1.95, "highest_NQR_line_MHz": 0.578}, "O2": {"Vzz_1e21_V_per_m2": 9.7, "asymmetry": 0.07, "isotope": "17O", "quadrupole_coupling_size_MHz": 6.0, "highest_NQR_line_MHz": 1.8}, "O3": {"Vzz_1e21_V_per_m2": 4.07, "asymmetry": 0.28, "isotope": "17O", "quadrupole_coupling_size_MHz": 2.52, "highest_NQR_line_MHz": 0.745}}}, "ground_state": {"method": "r²SCAN", "program": "dft", "energy_above_hull_meV_per_atom": 0, "magnetic_order": "none"}, "notes_on_the_results": {"notes": ["By Löwdin's projections, Bi's p orbital along the axis of Vzz holds 0.74 electrons, and the two across it 0.51 each on average. These counts move charge from anions to cations, so they compare only between sites with like neighbours, and to about 0.03 electron. In our tests such counts followed large changes of a gradient, but not always those of about 10%.", "The remaining notes are on the crystal's structure and ground state.", "Without spin–orbit coupling, a wide gap in r²SCAN of an oxide of Bi is typically within about 10% of the measured edge of absorption."]}, "run_times": {"this_property": ["r²SCAN single point with electric field gradients (28 atoms, 90 k-points, 800 eV cutoff): 47 s on 16 vCPUs (Intel Xeon).", "r²SCAN single point (28 atoms, 90 k-points): 33 s on 16 vCPUs (Intel Xeon).", "Together these used 21 vCPU-minutes."]}}